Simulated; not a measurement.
{"formula": "HfTaRu2", "space_group": "Fm-3m", "property": "magnetic moments under pressure", "method": {"name": "r²SCAN, from cells of slightly less and more volume with the shape and atoms relaxed, at 0 K", "program": "dft", "known_error": "In our tests of r²SCAN on three strongly magnetic metals, the net moment's fall with pressure was within 12% of the measured one in two of them, but three times too small in YFe₂, and in 29 crystals whose d ln m/d ln V was 1 or more, another meta-GGA found no magnetic order in half, and typically differed by a factor of two in the rest."}, "notes": ["The values leave out spin–orbit coupling."], "caution": "Some of these results are doubtful; see the notes after them.", "values": {"log_moment_slope_with_log_volume": null, "hydrostatic_bulk_modulus_GPa": 228}, "structure": {"cell": {"a": 6.38}, "sites": [["Hf", "4a", 0, 0, 0], ["Ta", "4b", 0.5, 0.5, 0.5], ["Ru", "8c", 0.25, 0.25, 0.25]], "relaxed_in": "r²SCAN", "starting_structure": "a calculated one from the Alexandria database"}, "ground_state": {"method": "r²SCAN", "program": "dft", "energy_above_hull_meV_per_atom": 56, "magnetic_order": "ferromagnetic", "kind_of_order_is_decided_in_this_method": false}, "notes_on_the_results": {"notes": ["With 2% less and more volume (steps of 0.02 in ln V), and the shape and atoms relaxed, in the same magnetic order, the pressure changes by +4.70 and −4.42 GPa, which is a bulk modulus of 228 GPa.", "The moments are lost when squeezed, so no slope is given. From the squeezed cell to the stretched one, the integral of the spin density's size is 0.000, 0.125 and 0.161 μB per atom.", "Its elastic constants didn't settle whether the structure is mechanically stable, and these results are for it with its symmetry kept.", "The remaining notes are on the crystal's structure and ground state.", "The magnetic order is undecided, since the lowest states are too close to rank with confidence. DFT often gives a metal weak moments that the real one lacks, so this one's may not be real."]}, "run_times": {"this_property": ["r²SCAN relaxation in a fixed cell, 4 runs (4 atoms, 15×15×15 k-mesh, spin-polarised, 1 step): 12 to 18 s each on 16 vCPUs (Intel Xeon), summing to 61 s."]}}